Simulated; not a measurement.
{"formula": "SrCu2Si2", "space_group": "I4/mmm", "property": "relaxed structure and formation energy", "method": {"name": "r²SCAN", "program": "dft", "known_error": "On alloys and other crystals with few anions or none in our tests, it missed measured formation enthalpies by 0.05 eV per atom and volumes by 1.5% on average."}, "notes": ["A learned potential took the relaxation's first steps, and DFT finished it. No distortion of lower symmetry was looked for, except any that an order of spins or orbitals brings, so the crystal may be unstable against one.", "The hull is built from a list of measured and predicted phases of these elements, in the same method. Most of those were relaxed by a learned potential and then loosely by DFT, which in a few left the potential's cell as it was.", "In our tests the cohesive energies of 22 transition metals missed by 0.4 eV per atom on average, and a compound carries its elements' errors in proportion.", "The states at the Fermi level are averaged over about 0.1 eV.", "The formation energy is relative to fcc Sr (ferromagnetic in r²SCAN, unlike the real metal; the moments lower it by about 8 meV per atom), fcc Cu and diamond Si.", "Our list of phases has no other structure of this formula, so none was compared."], "structure": {"cell": {"a": 4.178, "c": 9.885}, "sites": [["Sr", "2a", 0, 0, 0], ["Cu", "4d", 0, 0.5, 0.25], ["Si", "4e", 0, 0, 0.3755]], "relaxed_in": "r²SCAN", "before_relaxation": {"source": "a measured one from the Crystallography Open Database", "space_group": "I4/mmm", "cell": {"a": 4.2, "c": 10}, "sites": [["Sr", "2a", 0, 0, 0], ["Cu", "4d", 0, 0.5, 0.25], ["Si", "4e", 0, 0, 0.379]]}}, "values": {"formation_energy_eV_per_atom": -0.376, "energy_above_hull_meV_per_atom": 16, "cohesive_energy_eV_per_atom": 4.16, "band_gap_eV": 0.0, "states_at_fermi_level_per_eV_per_atom": 0.31, "unenhanced_sommerfeld_coefficient_mJ_per_K2_per_mol_of_atoms": 0.72, "density_g_per_cm3": 5.21, "volume_Å3_per_atom": 17.25, "magnetic_order": "none", "dimensions_of_bonding": 3, "is_polar": false, "nearest_neighbours_Å": {"Cu–Si": 2.43, "Sr–Si": 3.2}, "neighbours": {"Sr": "8 Si at 3.20 Å and 8 Cu at 3.24 Å [2 more Si at 3.71 Å]", "Cu": "4 Si at 2.43 Å, 4 Cu at 2.95 Å and 4 Sr at 3.24 Å", "Si": "4 Cu at 2.43 Å, 1 Si at 2.46 Å and 4 Sr at 3.20 Å [1 more Sr at 3.71 Å]"}, "lowest_mixture_of_other_formulas": [{"formula": "SrCu9Si4", "space_group": "I4/mcm", "share_of_atoms": 0.494, "formation_energy_eV_per_atom": -0.243, "structure_is_from": "the Materials Project"}, {"formula": "Sr2CuSi3", "space_group": "Fmmm", "share_of_atoms": 0.494, "formation_energy_eV_per_atom": -0.549, "structure_is_from": "OQMD"}, {"formula": "Si", "share_of_atoms": 0.012}], "energy_above_that_mixture_meV_per_atom": 16}, "measured": ["Measured at an unlisted temperature: a = 4.200 Å and c = 10.000 Å (Zeitschrift für Naturforschung B 25, 1350, 1970; COD 7222656). The relaxed volume is 2.2% smaller. In the measured cell, the relaxed fractional coordinates put every atom within 0.04 Å of its measured place.", "Measured: volume 17.64 Å³/atom (diffraction)."], "notes_on_the_results": {"notes": ["The relaxed crystal is itself among the listed phases, one from the Materials Project, and the Materials Project or the COD lists a sample in its space group.", "No lower state came from starting with parallel spins."]}, "run_times": {"relaxation_and_ground_state": ["r²SCAN single point, 5 runs (5 atoms): from 3 s (400 k-points, light settings) to 14 s (400 k-points, spin-polarised, light settings) on 4 vCPUs, summing to 39 s.", "r²SCAN relaxation (5 atoms, 512 k-points, 4 steps): 13 s on 4 vCPUs (AMD EPYC).", "r²SCAN single point with band energies (5 atoms, 512 k-points, bands at 284 k-points): 9 s on 4 vCPUs (AMD EPYC).", "Together these used 4.1 vCPU-minutes."]}}